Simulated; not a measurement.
{"formula": "Cu6OF11", "space_group": "P1", "property": "effective masses", "method": {"name": "r²SCAN without spin–orbit coupling or phonons, as the bare bands' conductivity masses, averaged over each edge's carriers at 300 K", "program": "The DFT code and BoltzTraP2 26.3.1"}, "notes": ["A carrier's mass is the harmonic mean over directions.", "The distance to the next band is the least at one k-point, among the states within 0.1 eV of the edge.", "A density-of-states mass is that of one band with both spins which would hold as many carriers.", "The moments are held in their order, which a real crystal may have lost at 300 K. Another order, even of nearly the same energy, can halve or double a heavy mass.", "The calculated cell is nearly 3 copies of a smaller one. That folds the bands, so the next band can be the same one, brought from another wavevector.", "The remaining notes are on the crystal's structure and ground state.", "r²SCAN can choose the wrong magnetic order, or give one to a crystal that really has none."], "caution": "Some of these results are doubtful; see the notes after them.", "values": {"electron_mass_mₑ": 7.8, "electron_masses_by_direction_mₑ": {"at 6° from a": 4.5, "at 20° from [1−1−1]": 8.6, "at 15° from the normal to the ac plane": 22}, "electron_density_of_states_mass_mₑ": 6.0, "effective_density_of_conduction_states_at_300_K_per_cm3": 3.7e+20, "distance_to_the_next_conduction_band_of_its_spin_eV": 0.04, "distance_to_the_conduction_bottom_of_the_other_spin_eV": 0.71, "hole_mass_mₑ": 6.6, "hole_masses_by_direction_mₑ": {"at 18° from a": 3.9, "at 19° from the normal to the ab plane": 5.8, "at 4° from the normal to the ac plane": 38}, "hole_density_of_states_mass_mₑ": 5.5, "effective_density_of_valence_states_at_300_K_per_cm3": 3.3e+20, "distance_to_the_next_valence_band_of_its_spin_eV": 0.07, "distance_to_the_valence_top_of_the_other_spin_eV": 0.09}, "structure": {"cell": {"a": 5.613, "b": 5.909, "c": 7.024, "alpha": 74.38, "beta": 72.2, "gamma": 66.95}, "sites": [["Cu", "1a", 0, 0, 0], ["Cu", "1a", 0.0078, 0.0143, 0.4876], ["Cu", "1a", 0.3151, 0.3839, 0.1505], ["Cu", "1a", 0.3309, 0.3501, 0.6534], ["Cu", "1a", 0.6752, 0.6735, 0.8266], ["Cu", "1a", 0.6922, 0.685, 0.3167], ["O", "1a", 0.0283, 0.6718, 0.1655], ["F", "1a", 0.0814, 0.1108, 0.1975], ["F", "1a", 0.2407, 0.2817, 0.4403], ["F", "1a", 0.3267, 0.7383, 0.4722], ["F", "1a", 0.3576, 0.9561, 0.8422], ["F", "1a", 0.4062, 0.4445, 0.8596], ["F", "1a", 0.5976, 0.5962, 0.1123], ["F", "1a", 0.631, 0.096, 0.135], ["F", "1a", 0.692, 0.295, 0.5039], ["F", "1a", 0.7617, 0.7626, 0.5412], ["F", "1a", 0.9238, 0.9267, 0.7806], ["F", "1a", 0.9769, 0.3708, 0.8176]], "relaxed_in": "r²SCAN", "starting_structure": "a calculated one from the Materials Project"}, "ground_state": {"method": "r²SCAN", "program": "dft", "energy_above_hull_meV_per_atom": 38, "magnetic_order": "ferrimagnetic", "kind_of_order_is_decided_in_this_method": false}, "notes_on_the_results": {"notes": ["The gap of these bands, 0.40 eV, is well under HSE06's, 2.06, but HSE06 can overstate the gaps of such compounds, so either may be the nearer.", "The real crystal may be a metal, without these band edges.", "The remaining notes are on the crystal's structure and ground state.", "The magnetic order is undecided, since the lowest states are too close to rank with confidence.", "Without a U, the gap in r²SCAN of a compound with moments on an open d shell can be several times too narrow."], "on_the_method": {"known_error": "We have no test on magnets or on bands as narrow as its electrons' and holes', whose masses depend strongly on the functional, and whose real carriers often hop as small polarons."}}, "run_times": {"this_property": ["r²SCAN single point with band energies, 4 runs (18 atoms, 224 k-points, spin-polarised): from 43 s (bands at 146 k-points) to 2.4 min (bands at 320 k-points) on 16 vCPUs, summing to 7.8 min.", "BoltzTraP2, band interpolation and Boltzmann transport (18 atoms, 9 bands, 410 irreducible k-points): 5 s on 4 vCPUs (AMD EPYC).", "Together these used 2.1 vCPU-hours."]}}